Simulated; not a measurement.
{"molecule": "Fe(cod)", "what": "How (1,5-cyclooctadiene)iron ionises, takes up an electron and breaks into ions, in the gas", "formula": "C8H12Fe", "ligands": {"cod": "1,5-cyclooctadiene"}, "about": "Each species is calculated as one molecule in vacuum, in its lowest form found. Molecules are chosen to fill series, and some have never been made.", "series": ["The ions of M(cod), in the gas", "The ions of FeL (L neutral), in the gas", "Ions by the loss of cod from M(cod), in the gas", "Ions by the loss of L from FeL (L neutral), in the gas"], "method": {"program": "PySCF 2.15.1, with density fitting. Our own code converges most of its orbitals, by direct minimisation, moves the atoms, and does some of its sums in a faster order.", "structures": "Relaxed in ωB97X-D3(BJ) and def2-TZVP (def2-SVP on C and H past 12 atoms), with core potentials beyond Kr, and with diffuse s and p functions for an anion. Differences of its forces gave the harmonic vibrations. Hirshfeld's charges and spins rest on spherical, spin-restricted Hartree–Fock atoms in their ground configurations, with fractional fillings.", "search": "A neutral's shapes, conformers and spins were searched with the learned potential OrbMol-v2, and then with DFT. Each ion was relaxed in its likely spins, first in def2-SVP, from the neutral's structure, from forms that the potential proposed and, with up to 8 atoms, from stretched and bent ones. It's the lowest form that any start reached, even if its bonds changed. Other isomers weren't searched for, and may lie lower.", "energies": "Differences of single points on those structures, with all electrons and scalar relativity (X2C), in x2c-TZVPPall with diffuse s, p and d functions (on H, x2c-TZVPall with a diffuse s). Each electronic state is the lowest found in ωB97X-D3(BJ), and the other methods start from it. Open shells are unrestricted, and so is a singlet where that was found to lower it. The main method is ωB97M-V, whose VV10 term is added after convergence, and B2GP-PLYP is a double hybrid. Each species has the spin that is lowest in ωB97M-V, unless all three other functionals put another lower. PBE0, and r²SCAN more so, tend to spread a hole or an extra electron too widely, which makes such ions too stable. An anion counts only if it holds its electron, in ωB97M-V and at its own structure, since the energy of one that doesn't depends on the basis.", "shared_terms": "Every method's value includes the same spin–orbit shift, from two-component X2C with Boettger's screening, in a split-valence basis, with 30% exact and 70% non-collinear Slater exchange, whose spin part is scaled where a transition metal's spin would otherwise change. In tests that scaling itself lowered a state by up to 0.14 eV (2% of an ionisation energy), and which states had it isn't recorded. The shift can also miss much of a degenerate level's lowering, which matters most in small radicals of heavy metals. Adiabatic values and thresholds are for 0 K, with the same unscaled zero-point energies. Vertical ones have none. An affinity is positive where the anion lies below the neutral.", "neutrals_whose_search_was_refined_in_PBE0-D3(BJ)_in_dft": ["Fe(cod)", "cod"]}, "checks_against_measurements": ["On 24 measured vertical ionisation energies of transition metals' compounds (d⁰ and d¹⁰ halides and oxides, metallocenes and two carbonyls), ωB97M-V is off by a mean of 0.22 eV (2.3%), which passes the limit of 5% that was set beforehand, as do its trends. It had no case like this one, so this counts as unchecked.", "On 23 measured adiabatic ionisation energies of transition metals' compounds (small oxides, carbonyls, Cp compounds and three monofluorides), ωB97M-V is off by a mean of 0.22 eV (2.9%), which passes the limit of 5% that was set beforehand, as do its trends. It had no case like this one, so this counts as unchecked.", "On 36 measured adiabatic electron affinities of transition metals' compounds (mostly oxides and carbonyls, with only two halides), ωB97M-V is off by a mean of 0.20 eV (9.8%), which passes the limit of 12% that was set beforehand, as do its trends. It had no case like this one, so this counts as unchecked.", "On 14 measured vertical detachment energies (two thirds of them of metal halides' closed-shell anions), ωB97M-V is off by a mean of 0.13 eV (2.7%), but that is too few to judge. It gave no value for 1 more. Its mean signed error is -2.0%, and its largest is 0.22 eV. Its differences between related molecules are 17% off, and 5 of the 5 that are clearly not zero have the right sign. The other methods' mean errors are PBE0-D3(BJ) 11.1% on 14, r²SCAN-D4 15.0% on 14, B2GP-PLYP-D3(BJ) 5.4% on 14, CCSD(T) 1.2% on 14.", "On 16 measured thresholds of dissociative ionisation (of halomethanes, three hydrides and three carbonyls), ωB97M-V is off by a mean of 0.25 eV (2.1%), which passes the limit of 3% that was set beforehand, as do its trends. It had no case like this one, so this counts as unchecked.", "Vertical affinities and the other thresholds have no check of their own."], "check_of_the_search": "120 of these molecules, of up to 25 atoms, were drawn at random and calculated again from other starts, with twice the search. Of 63 main-group ones, 59 kept their ionisation energies and adiabatic affinity within 0.05 eV (about 0.5% of an ionisation energy), and in 1 a value changed by over 0.2 eV or only one search found the ion. Of 57 with a transition metal, 54 kept their ionisation energies and adiabatic affinity within 0.05 eV (about 0.5% of an ionisation energy), and in none a value changed by over 0.2 eV or only one search found the ion.", "check_in_a_second_code": "Psi4 1.11 repeated ωB97M-V's single points for 56 small molecules drawn at random, from its own first guess and with no search for the electronic state. Of 99 adiabatic ionisation energies and affinities, 88 agree within 0.02 eV (about 0.2% of an ionisation energy, or 1% of an affinity), and 9 differ by over 0.1 eV. In 8 of those Psi4's total energies are the higher, as they would be if it stopped in a higher state. The median difference is 0.3 meV. ", "doubts": ["Some of these results are doubtful; see the notes after them."], "ionisation": {"vertical_ionisation_energy": {"eV": {"ωB97M-V": 5.47, "PBE0-D3(BJ)": 5.45, "r²SCAN-D4": 5.64, "B2GP-PLYP-D3(BJ)": 5.01}, "agreement": "They agree on its sign, and span 0.63 eV (12% of ωB97M-V's).", "of_which_eV": {"spin–orbit": 0.0}}, "adiabatic_ionisation_energy": {"eV": {"ωB97M-V": 5.12, "PBE0-D3(BJ)": 5.22, "r²SCAN-D4": 5.58, "B2GP-PLYP-D3(BJ)": 4.74}, "agreement": "They agree on its sign, and span 0.84 eV (16% of ωB97M-V's).", "of_which_eV": {"zero-point": 0.06, "spin–orbit": 0.0}}, "the_ion's_relaxation_from_the_neutral's_structure_in_ωB97M-V_eV": -0.4, "the_orbital_that_is_emptied_in_ωB97M-V": {"percent_on": {"Fe 3d": 92}, "rms_radius_Å": 1.0, "without_that_electron_it_is_a": "quartet"}}, "attachment": {"adiabatic_electron_affinity": {"eV": {"ωB97M-V": 0.08, "PBE0-D3(BJ)": 0.22, "r²SCAN-D4": 0.23, "B2GP-PLYP-D3(BJ)": 0.06}, "agreement": "They agree on its sign, and span 0.17 eV (212% of ωB97M-V's).", "of_which_eV": {"zero-point": 0.04, "spin–orbit": 0.0}}, "anion's_vertical_detachment_energy": {"eV": {"ωB97M-V": 0.12, "PBE0-D3(BJ)": 0.28, "r²SCAN-D4": 0.33, "B2GP-PLYP-D3(BJ)": 0.1}, "agreement": "They agree on its sign, and span 0.23 eV (192% of ωB97M-V's).", "of_which_eV": {"spin–orbit": 0.0}}, "the_extra_electron's_orbital_in_the_relaxed_anion_in_ωB97M-V": {"percent_on": {"Fe 4s": 48, "C 2p": 5, "beyond the free atoms' filled and partly filled shells": 43}, "rms_radius_Å": 3.0, "without_that_electron_it_is_a": "triplet"}, "notes": ["At the neutral's structure, Fe(cod)⁻ isn't bound in these calculations, so no vertical affinity is given."]}, "breaking": {"a_threshold_is": "The least energy that an electron has to bring, for two parts at rest in their lowest forms. An ion can appear later than that, since no barrier or rate of breaking is calculated, and attachment happens only at the molecule's resonances, which aren't calculated either. A negative threshold means that the step gives out energy. To break a bond into neutrals or an ion pair, an electron usually has to excite the molecule first, which can take several eV more than the energy given. Only the breaks that are listed were calculated, and another, such as one within a ligand or the loss of H2 or HX, may need less.", "breaks": [{"parts": [{"species": "Fe", "name": "iron atom", "spins": {"Fe": "quintet", "Fe⁺": "sextet", "Fe⁻": "quartet"}, "in_ωB97M-V_eV": {"adiabatic ionisation energy": 8.07, "adiabatic electron affinity": 0.11}}, {"species": "cod", "name": "1,5-cyclooctadiene", "spins": {"cod": "singlet", "cod⁺": "doublet"}, "in_ωB97M-V_eV": {"adiabatic ionisation energy": 8.54}, "notes": ["No form of cod⁻ was found that holds its electron and lies less than 1 eV above cod, in ωB97X-D3(BJ) and without zero-point energy."]}], "thresholds": [{"bond dissociation energy at 0 K": "Fe(cod) → Fe + cod", "eV": {"ωB97M-V": 0.65, "PBE0-D3(BJ)": 1.08, "r²SCAN-D4": 1.91, "B2GP-PLYP-D3(BJ)": 0.44}, "agreement": "They agree on its sign, and span 1.47 eV (226% of ωB97M-V's).", "of_which_eV": {"zero-point": 0.03, "spin–orbit": 0.0}}, {"dissociative ionisation": "e⁻ + Fe(cod) → Fe⁺ + cod + 2 e⁻", "eV": {"ωB97M-V": 8.72, "PBE0-D3(BJ)": 8.74, "r²SCAN-D4": 9.64, "B2GP-PLYP-D3(BJ)": 8.23}, "agreement": "They agree on its sign, and span 1.41 eV (16% of ωB97M-V's).", "of_which_eV": {"zero-point": 0.03, "spin–orbit": 0.0}, "dissociation_energy_of_Fe(cod)⁺_into_these_in_ωB97M-V_eV": 3.59}, {"dissociative ionisation": "e⁻ + Fe(cod) → Fe + cod⁺ + 2 e⁻", "eV": {"ωB97M-V": 9.19, "PBE0-D3(BJ)": 9.42, "r²SCAN-D4": 10.15, "B2GP-PLYP-D3(BJ)": 8.96}, "agreement": "They agree on its sign, and span 1.19 eV (13% of ωB97M-V's).", "of_which_eV": {"zero-point": -0.03, "spin–orbit": 0.0}, "dissociation_energy_of_Fe(cod)⁺_into_these_in_ωB97M-V_eV": 4.06}, {"dissociative attachment": "e⁻ + Fe(cod) → Fe⁻ + cod", "eV": {"ωB97M-V": 0.54, "PBE0-D3(BJ)": 0.85, "r²SCAN-D4": 1.44, "B2GP-PLYP-D3(BJ)": 0.37}, "agreement": "They agree on its sign, and span 1.07 eV (198% of ωB97M-V's).", "of_which_eV": {"zero-point": 0.03, "spin–orbit": 0.0}, "dissociation_energy_of_Fe(cod)⁻_into_these_in_ωB97M-V_eV": 0.62}, {"ion pair": "e⁻ + Fe(cod) → Fe⁻ + cod⁺ + e⁻", "eV": {"ωB97M-V": 9.08, "PBE0-D3(BJ)": 9.19, "r²SCAN-D4": 9.68, "B2GP-PLYP-D3(BJ)": 8.89}, "agreement": "They agree on its sign, and span 0.79 eV (9% of ωB97M-V's).", "of_which_eV": {"zero-point": -0.03, "spin–orbit": 0.0}}]}], "notes": ["In ωB97M-V the lowest dissociative ionisation here is e⁻ + Fe(cod) → Fe⁺ + cod + 2 e⁻, at 8.72 eV. It's the lowest in the other methods too."]}, "structures": [{"species": "Fe(cod)", "spin": "triplet", "⟨S²⟩_in_ωB97M-V": 2.52, "spins_relaxed": ["singlet", "triplet", "quintet"], "in_ωB97X-D3(BJ)": {"parts": [{"part": "Fe", "count": 1, "Hirshfeld_charge_e": 0.24, "Hirshfeld_spin": 2.55}, {"part": "cod", "count": 1, "distances_Å": {"Fe–C": [2.018, 2.018, 2.023, 2.023]}, "Hirshfeld_charge_e": -0.24, "Hirshfeld_spin": -0.55}], "zero_point_energy_eV": 4.932, "atoms_Å": "Fe 0.000 0.000 0.000; C 1.737 -1.821 1.334; C 1.467 -0.706 2.379; C 0.352 0.257 1.975; C 0.597 1.463 1.255; C 1.972 1.905 0.771; C 2.769 0.801 0.026; C 1.884 -0.206 -0.706; C 1.433 -1.417 -0.103; H 1.102 -2.691 1.572; H 2.781 -2.177 1.435; H 1.219 -1.176 3.344; H 2.389 -0.131 2.562; H -0.560 0.230 2.589; H -0.133 2.275 1.391; H 1.821 2.756 0.086; H 2.581 2.299 1.607; H 3.454 1.281 -0.691; H 3.417 0.261 0.734; H 1.943 -0.199 -1.805; H 1.203 -2.250 -0.784"}}, {"species": "Fe(cod)⁺", "spin": "quartet", "⟨S²⟩_in_ωB97M-V": 3.8, "spins_relaxed": ["doublet", "quartet", "sextet"], "starts_relaxed": {"by the learned potential": 42, "by DFT": 6}, "in_ωB97X-D3(BJ)": {"parts": [{"part": "Fe", "count": 1, "Hirshfeld_charge_e": 0.48, "Hirshfeld_spin": 2.98}, {"part": "cod", "count": 1, "distances_Å": {"Fe–C": [2.143, 2.144, 2.16, 2.163]}, "Hirshfeld_charge_e": 0.52, "Hirshfeld_spin": 0.02}], "zero_point_energy_eV": 4.988, "atoms_Å": "Fe 0.000 0.000 0.000; C 1.688 -1.859 1.345; C 1.554 -0.728 2.395; C 0.480 0.303 2.088; C 0.666 1.485 1.397; C 1.948 1.944 0.728; C 2.822 0.831 0.098; C 2.046 -0.245 -0.646; C 1.590 -1.433 -0.108; H 0.911 -2.620 1.524; H 2.647 -2.383 1.500; H 1.316 -1.193 3.363; H 2.514 -0.216 2.538; H -0.476 0.190 2.619; H -0.131 2.238 1.469; H 1.677 2.680 -0.046; H 2.553 2.504 1.462; H 3.514 1.307 -0.612; H 3.455 0.357 0.858; H 2.014 -0.159 -1.742; H 1.271 -2.213 -0.813"}}, {"species": "Fe(cod)⁻", "spin": "quartet", "⟨S²⟩_in_ωB97M-V": 4.4, "spins_relaxed": ["doublet", "quartet"], "electronic_energies_of_other_low_spins_over_this_one_eV": {"doublet": {"ωB97M-V": 0.02, "PBE0-D3(BJ)": 0.13, "r²SCAN-D4": 0.2, "B2GP-PLYP-D3(BJ)": 0.09, "note": "This is a mixture of spins (⟨S²⟩ is 2.39 in ωB97M-V), so the pure doublet's gap may differ much."}}, "starts_relaxed": {"by the learned potential": 28, "by DFT": 4}, "in_ωB97X-D3(BJ)": {"parts": [{"part": "Fe", "count": 1, "Hirshfeld_charge_e": -0.28, "Hirshfeld_spin": 3.45}, {"part": "cod", "count": 1, "distances_Å": {"Fe–C": [2.067, 2.067, 2.079, 2.079]}, "Hirshfeld_charge_e": -0.72, "Hirshfeld_spin": -0.46}], "zero_point_energy_eV": 4.89, "atoms_Å": "Fe 0.000 0.000 0.000; C 1.826 -1.820 1.383; C 1.570 -0.701 2.424; C 0.452 0.251 2.014; C 0.683 1.459 1.296; C 2.054 1.913 0.823; C 2.858 0.807 0.094; C 1.969 -0.192 -0.638; C 1.515 -1.406 -0.047; H 1.175 -2.679 1.625; H 2.868 -2.194 1.486; H 1.321 -1.168 3.394; H 2.498 -0.133 2.605; H -0.464 0.204 2.619; H -0.051 2.267 1.428; H 1.898 2.752 0.121; H 2.662 2.328 1.657; H 3.548 1.284 -0.625; H 3.508 0.277 0.811; H 2.020 -0.166 -1.735; H 1.283 -2.237 -0.728"}}], "notes_on_the_results": {"doubts": ["In ωB97M-V, Fe(cod) is a mixture of spins (⟨S²⟩ is 2.52, against 2.00 for a pure triplet), and no energy is corrected for that.", "The doublet of Fe(cod)⁻ lies too close to its quartet to be sure of its spin.", "In ωB97M-V, Fe(cod)⁻ is a mixture of spins (⟨S²⟩ is 4.40, against 3.75 for a pure quartet), and no energy is corrected for that.", "The methods disagree on the spin of Fe⁺: the quartet is lower in ωB97M-V, by up to 0.13 eV. The relaxed Fe⁺ is taken as the sextet in every method.", "In ωB97M-V, Fe(cod) at the anion's structure is a mixture of spins (⟨S²⟩ is 2.56, against 2.00 for a pure triplet), and no energy is corrected for that.", "Fe(cod)⁻ holds its electron so weakly that more diffuse functions might bind it markedly more."]}, "run_times": ["ωB97X-D3(BJ) relaxations of a neutral species, with its vibrations, and its single points in four functionals and with spin–orbit coupling, and its ions at that structure, its Hartree–Fock orbitals and its dipole in small fields, in PySCF, 2 runs (20 to 21 atoms): 596 to 3,675 s each on 8 vCPUs (AMD EPYC, Intel Xeon).", "search over the ions' shapes, conformers and spins, with the learned potential OrbMol-v2, 2 runs (20 to 21 atoms): 85 to 142 s each on 4 vCPUs (AMD EPYC).", "ωB97X-D3(BJ) relaxations of a cation, with its vibrations, and its single points in four functionals and with spin–orbit coupling, in PySCF, 2 runs (20 to 21 atoms): 1,053 to 1,409 s each on 8 vCPUs (AMD EPYC).", "ωB97X-D3(BJ) relaxations of an anion, with its vibrations, and its single points in four functionals and with spin–orbit coupling, in PySCF (21 atoms): 3,248 s on 8 vCPUs (AMD EPYC).", "ωB97X-D3(BJ) relaxations of a neutral species, with its vibrations, and its single points in four functionals and with spin–orbit coupling, and its ions at that structure, its Hartree–Fock orbitals and its dipole in small fields, in PySCF (1 atoms): 86 s on 4 vCPUs (AMD EPYC).", "ωB97X-D3(BJ) relaxations of a cation, with its vibrations, and its single points in four functionals and with spin–orbit coupling, in PySCF (1 atoms): 60 s on 4 vCPUs (AMD EPYC).", "ωB97X-D3(BJ) relaxations of an anion, with its vibrations, and its single points in four functionals and with spin–orbit coupling, in PySCF (1 atoms): 66 s on 4 vCPUs (AMD EPYC).", "ωB97X-D3(BJ) relaxations of an anion, in PySCF (20 atoms): 167 s on 8 vCPUs (AMD EPYC)."]}